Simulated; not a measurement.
{"formula": "Cu2ZnO4", "space_group": "R3m", "property": "phonon spectrum", "method": {"name": "harmonic phonons by finite displacements in r²SCAN", "program": "The DFT code for the forces and phonopy 4.13 for the interpolation, with our own scripts for the force constants and sums", "known_error": "In our tests on crystals that r²SCAN makes magnetic metals, the highest optical frequency at Γ, without any longitudinal shift, was typically 4% from the measured one and at worst 19% (12 crystals), but it gave a stable ferromagnet (hcp Co) a large imaginary mode in two programs."}, "notes": ["The force constants are from frozen waves at 4 distinct wavevectors, on a superlattice that is at least 11 Å across.", "The electrons are smeared by 0.15 eV, which weakens any anomaly that comes from the Fermi surface.", "The sums over the modes are given whether or not the crystal survives to each temperature, and leave out anharmonicity, thermal expansion, the electrons' part and the spins' part.", "The k-points can move a metal's low modes far: in our tests a denser mesh raised one by half in one metal, and made a large imaginary one real in another.", "The spectrum is that of this magnetic state, and weak moments that the real metal lacks could hide an instability.", "An instability that the Fermi surface causes between the calculated wavevectors could be missed, as could a weak one to a uniform strain.", "The Debye temperature is that of a Debye spectrum with the same mean frequency, and can lie far from the usual one, which rests on the sound waves.", "The dispersion's lines are in the reciprocal axes of the conventional cell, and run from Γ up to the wave that doubles the primitive cell. A point with * is interpolated, which is least sure for the lowest branches, and can make a real mode imaginary.", "Wavevectors q are in the reciprocal axes of the conventional cell.", "The remaining notes are on the crystal's structure and ground state.", "Without a U, r²SCAN can turn an insulating oxide or halide with moments into a metal.", "r²SCAN can give a metal moments that are too large, or that the real one lacks, and can choose the wrong order."], "caution": "Some of these results are doubtful; see the notes after them.", "values": {"has_imaginary_modes": false, "highest_frequency_cm-1": 648, "optical_frequencies_at_gamma_cm-1": [142, 142, 152, 157, 162, 162, 168, 171, 171, 235, 235, 271, 271, 277, 299, 299, 310, 310, 324, 350, 391, 410, 410, 428, 428, 431, 440, 440, 444, 479, 479, 499, 499, 505, 537, 562, 562, 580, 648], "frequencies_at_zone_boundary_cm-1": {"q = (0, 0, 3/2)": [75, 75, 111, 111, 155, 164, 176, 176, 176, 206, 206, 207, 220, 220, 228, 292, 292, 303, 303, 337, 346, 356, 356, 387, 387, 406, 414, 418, 418, 439, 439, 444, 469, 469, 470, 477, 477, 536, 558, 558, 572, 636], "q = (1/2, 0, 1/2)": [81, 88, 115, 119, 138, 152, 154, 162, 179, 183, 221, 224, 226, 240, 245, 259, 275, 302, 325, 326, 342, 365, 370, 392, 393, 400, 409, 416, 429, 436, 438, 447, 461, 467, 482, 494, 495, 528, 555, 563, 578, 628], "q = (0, 1/2, 1)": [110, 115, 119, 125, 151, 160, 164, 167, 181, 197, 212, 224, 224, 229, 240, 252, 276, 296, 307, 320, 368, 368, 387, 389, 398, 407, 422, 424, 426, 440, 442, 451, 453, 456, 473, 480, 498, 523, 549, 555, 582, 618]}, "dispersion_cm-1": {"(ζ, 0, 0)": {"ζ = 0": [0, 0, 0, 142, 142, 152, 157, 162, 162, 168, 171, 171, 235, 235, 271, 271, 277, 299, 299, 310, 310, 324, 350, 391, 410, 410, 428, 428, 431, 439, 439, 444, 479, 479, 499, 499, 505, 537, 562, 562, 580, 648], "ζ = 3/4*": [75, 96, 119, 130, 150, 155, 159, 173, 173, 184, 192, 197, 220, 242, 260, 279, 283, 314, 318, 327, 334, 339, 358, 389, 404, 412, 415, 420, 423, 435, 444, 445, 463, 469, 474, 485, 489, 531, 555, 565, 570, 632], "ζ = 3/2": [110, 115, 119, 125, 151, 160, 164, 167, 181, 197, 212, 224, 224, 229, 240, 252, 276, 296, 307, 320, 368, 368, 387, 389, 398, 407, 422, 424, 426, 440, 442, 451, 453, 456, 473, 480, 498, 523, 549, 555, 582, 618]}, "(ζ, ζ, 0)": {"ζ = 0": [0, 0, 0, 142, 142, 152, 157, 162, 162, 168, 171, 171, 235, 235, 271, 271, 277, 299, 299, 310, 310, 324, 350, 391, 410, 410, 428, 428, 431, 439, 439, 444, 479, 479, 499, 499, 505, 537, 562, 562, 580, 648], "ζ = 1/3*": [98, 119, 122, 123, 145, 154, 163, 166, 173, 179, 209, 218, 234, 238, 249, 257, 284, 299, 310, 345, 346, 362, 367, 382, 406, 414, 415, 421, 428, 435, 442, 446, 453, 463, 475, 487, 502, 523, 547, 559, 585, 618], "ζ = 1/2": [110, 115, 119, 125, 151, 160, 164, 167, 181, 197, 212, 224, 224, 229, 240, 252, 276, 296, 307, 320, 368, 368, 387, 389, 398, 407, 422, 424, 426, 440, 442, 451, 453, 456, 473, 480, 498, 523, 549, 555, 582, 618]}, "(0, 0, ζ)": {"ζ = 0": [0, 0, 0, 142, 142, 152, 157, 162, 162, 168, 171, 171, 235, 235, 271, 271, 277, 299, 299, 310, 310, 324, 350, 391, 410, 410, 428, 428, 431, 439, 439, 444, 479, 479, 499, 499, 505, 537, 562, 562, 580, 648], "ζ = 3/4*": [45, 45, 114, 130, 130, 152, 166, 174, 174, 174, 179, 179, 231, 231, 266, 292, 292, 300, 300, 316, 316, 334, 344, 397, 409, 409, 420, 420, 424, 439, 439, 442, 473, 473, 488, 488, 489, 538, 560, 560, 575, 642], "ζ = 3/2": [75, 75, 111, 111, 155, 164, 176, 176, 176, 206, 206, 207, 220, 220, 228, 292, 292, 303, 303, 337, 346, 356, 356, 387, 387, 406, 414, 418, 418, 439, 439, 444, 469, 469, 470, 477, 477, 536, 558, 558, 572, 636]}}, "density_of_states": {"bin_width_cm-1": 40, "percent_of_modes": [0, 1, 4, 10, 10, 7, 6, 7, 7, 5, 14, 11, 6, 5, 4, 2, 0]}, "mean_frequency_cm-1": 336, "mean_frequency_by_element_cm-1": {"Cu": 238, "Zn": 194, "O": 420}, "debye_temperature_of_the_mean_frequency_K": 644, "widest_gap_cm-1": 30, "branch_groups": [{"branches": 37, "range_cm-1": [0, 505], "kinetic_energy_percent": {"O": 52, "Cu": 32, "Zn": 16}}, {"branches": 1, "range_cm-1": [522, 538], "kinetic_energy_percent": {"O": 92}}, {"branches": 3, "range_cm-1": [546, 586], "kinetic_energy_percent": {"O": 94}}, {"branches": 1, "range_cm-1": [616, 648], "kinetic_energy_percent": {"O": 96}}], "zero_point_energy_meV_per_atom": 62.5, "vibrational_free_energy_meV_per_atom": {"50 K": 62, "100 K": 61, "200 K": 53, "298 K": 37, "600 K": -48, "1000 K": -217}, "vibrational_entropy_J_per_K_mol_atoms": {"50 K": 0.8, "100 K": 3.9, "200 K": 11.8, "298 K": 18.9, "600 K": 34.2, "1000 K": 46.5}, "isochoric_heat_capacity_J_per_K_mol_atoms": {"50 K": 2.2, "100 K": 7.3, "200 K": 15.6, "298 K": 19.7, "600 K": 23.4, "1000 K": 24.4}, "isochoric_specific_heat_at_298_K_J_per_g_K": 0.538, "mean_on_site_force_constant_N_per_m": {"Cu": 257, "Zn": 179, "O": 179}, "rms_displacement_along_one_axis_at_298_K_Å": {"Cu": 0.068, "Zn": 0.075, "O": 0.077}, "rms_displacement_along_one_axis_at_0_K_Å": {"Cu": 0.037, "Zn": 0.04, "O": 0.054}, "rms_displacement_by_axis_at_298_K_Å": {"Cu": {"c": 0.07, "perpendicular to c": 0.067}, "Zn": {"c": 0.073, "perpendicular to c": 0.076}, "O": {"c": 0.079, "perpendicular to c": 0.076}}}, "structure": {"cell": {"a": 5.829, "c": 14.469}, "sites": [["Cu", "3a", 0, 0, 0], ["Cu", "9b", 0.1672, 0.8328, 0.2093], ["Zn", "3a", 0, 0, 0.3772], ["Zn", "3a", 0, 0, 0.7535], ["O", "3a", 0, 0, 0.136], ["O", "3a", 0, 0, 0.6165], ["O", "9b", 0.1544, 0.8456, 0.4664], ["O", "9b", 0.1773, 0.8227, 0.9539]], "relaxed_in": "r²SCAN", "starting_structure": "a calculated one from the Materials Project"}, "ground_state": {"method": "r²SCAN", "program": "dft", "energy_above_hull_meV_per_atom": 85, "magnetic_order": "antiferromagnetic"}, "notes_on_the_results": {"notes": ["The zone's boundary is listed only where a wave doubles the cell. The softest mode there has 63% of its kinetic energy on Cu, 25% on O and 11% on Zn, and moves the atoms mostly perpendicular to c.", "It's calculated as a metal, without LO–TO splitting, so if the real crystal has a gap, the top of each band of modes may be too low.", "The forces are those of its calculated antiferromagnetic order at 0 K.", "The remaining notes are on the crystal's structure and ground state.", "The crystal lies 85 meV per atom above another structure of this formula, one from the Materials Project in space group Fd-3m."]}, "run_times": {"this_property": ["r²SCAN single point, 84 runs (spin-polarised): from 34 s (28 atoms, 200 k-points) to 6.5 min (56 atoms, 100 k-points) on 16 vCPUs, summing to 3.5 h.", "phonopy, phonon spectrum and thermal properties from given force constants (14 atoms): 3 s on 4 vCPUs (AMD EPYC).", "phonopy, phonon density of states from given force constants (14 atoms): 2 s on 4 vCPUs (AMD EPYC).", "phonopy, phonon dispersion from given force constants (14 atoms): 1 s on 4 vCPUs (AMD EPYC).", "Together these used 56 vCPU-hours."]}}